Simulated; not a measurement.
{"formula": "SrCeGe2O7", "space_group": "C2", "property": "spin–orbit splittings at the band edges", "method": {"name": "r²SCAN with spin–orbit coupling", "program": "dft", "known_error": "In our tests on 11 semiconductors with no atom heavier than tellurium, r²SCAN's split-off energies were typically 5% under the measured ones (in Carrier and Wei, arXiv:cond-mat/0403409), while its gaps are usually too narrow, and its spin splittings have had only one test against measurement (Sakano et al., arXiv:1205.3005)."}, "notes": ["The bands, and so the gap, were made self-consistent with spin–orbit coupling, with no atom moved.", "Coordinates of k are in the reciprocal axes of the conventional cell.", "The remaining notes are on the crystal's structure and ground state.", "The gap in r²SCAN is typically 20 to 30% too narrow, by our tests."], "values": {"r²SCAN_gap_without_the_coupling_eV": 2.45, "r²SCAN_gap_with_the_coupling_eV": 2.36, "valence_top_at": "near k = (0.19, 0.02, 0.4)", "conduction_bottom_at": "near k = (0.33, 0, −0.33)", "valence_spin_splitting_meV": 13, "valence_spin_splitting_coefficient_α_eV_Å": "under 0.05", "conduction_spin_splitting_meV": 24}, "structure": {"cell": {"a": 7.353, "b": 9.342, "c": 4.942, "beta": 100.55}, "sites": [["Sr", "2a", 0, 0, 0], ["Ce", "2a", 0, 0.602, 0], ["Ge", "4c", 0.2153, 0.2823, 0.4233], ["O", "2b", 0, 0.2222, 0.5], ["O", "4c", 0.124, 0.7887, 0.2714], ["O", "4c", 0.1979, 0.4415, 0.2347], ["O", "4c", 0.2319, 0.6392, 0.7789]], "relaxed_in": "r²SCAN", "starting_structure": "a calculated one from the Alexandria database"}, "ground_state": {"method": "r²SCAN", "program": "dft", "energy_above_hull_meV_per_atom": 41, "magnetic_order": "none"}, "notes_on_the_results": {"notes": ["Without the coupling, neither edge is a threefold level that lies clear of the other bands, so no split-off energy is given.", "Spins at the valence edge: the band's two branches lie 13 meV apart. The edge lies 0.192 Å⁻¹ from the zone-boundary point k = (0, 0, 0.5), where time reversal makes them meet, and 5.0 meV higher than the band there. Near that point they have no splitting that is linear in k, or one with a coefficient under 0.05 eV Å. The fit gives about 0.049, which is too small to be resolved here.", "Spins at the conduction edge: the band's two branches lie 24 meV apart, with their spins along [3 0 1]. The edge is a valley away from the k-points at which time reversal makes them meet, so it has no linear coefficient."]}, "run_times": {"this_property": ["r²SCAN+SOC single point with band energies (11 atoms, 60 k-points, with a search for the band edges over many further k-points): 23 s on 16 vCPUs (Intel Xeon)."]}}